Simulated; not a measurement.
{"formula": "ZrVF6", "space_group": "Fm-3m", "property": "relaxed structure and formation energy", "method": {"name": "r²SCAN+U (U = 1 eV on V)", "program": "dft", "known_error": "On oxides and halides with a U in our tests, it missed measured formation enthalpies by 0.03 eV per atom and volumes by 1% on average. Its competing phases and elements may have used one too. Put on one zero, their energies agreed within 0.13 meV per atom in nine of ten, but about one magnetic run in fifty ended in another state."}, "notes": ["A learned potential took the relaxation's first steps, and DFT finished it. No distortion of lower symmetry was looked for, except any that an order of spins or orbitals brings, so the crystal may be unstable against one.", "The hull is built from a list of measured and predicted phases of these elements, in the same method. Most of those were relaxed by a learned potential and then loosely by DFT, which in a few left the potential's cell as it was.", "The energies of the metals with a U, and of O₂, F₂ and Cl₂, each have a shift that is fitted to measured formation enthalpies.", "In our tests on fluorides of Cr and Co, the method favoured the metal's higher valence by about 0.2 eV per metal atom, which bears on the energy above the hull.", "The formation energy is relative to ω-Zr (not its usual form), V's fitted energy and F₂'s fitted energy.", "Our list of phases has no other structure of this formula, so none was compared.", "Its gap is called direct or indirect in the zone of the magnetic cell, which is twice as large as the crystal's primitive cell and folds its bands.", "In our tests on five chlorides and bromides, the gap in r²SCAN with a U was up to 1.5 eV too narrow. We have tested no fluoride, whose gap may be several eV too narrow.", "r²SCAN+U can choose the wrong magnetic order, or give one to a crystal that really has none."], "structure": {"cell": {"a": 8.162}, "sites": [["Zr", "4a", 0, 0, 0], ["V", "4b", 0.5, 0.5, 0.5], ["F", "24e", 0.2467, 0, 0]], "relaxed_in": "r²SCAN+U (U = 1 eV on V)", "before_relaxation": {"source": "a measured one from the Crystallography Open Database", "space_group": "Fm-3m", "cell": {"a": 8.121}, "sites": [["Zr", "4a", 0, 0, 0], ["V", "4b", 0.5, 0.5, 0.5], ["F", "24e", 0.2458, 0, 0]]}}, "values": {"formation_energy_eV_per_atom": -3.661, "energy_above_hull_meV_per_atom": 2, "band_gap_eV": 2.37, "gap_is_direct": false, "least_direct_gap_eV": 2.48, "density_g_per_cm3": 3.13, "volume_Å3_per_atom": 16.99, "magnetic_order": "antiferromagnetic", "kind_of_order_is_decided_in_this_method": true, "net_moment_μB_per_formula_unit": 0.0, "dimensions_of_bonding": 3, "is_polar": false, "nearest_neighbours_Å": {"Zr–F": 2.01, "V–F": 2.07}, "neighbours": {"Zr": "6 F at 2.01 Å [ZrF₆ octahedron]", "V": "6 F at 2.07 Å [VF₆ octahedron]", "F": "1 Zr at 2.01 Å and 1 V at 2.07 Å (Zr–F–V 180°)"}, "lowest_mixture_of_other_formulas": [{"formula": "ZrF4", "space_group": "P2_1/c", "share_of_atoms": 0.625, "formation_energy_eV_per_atom": -4.062, "structure_is_from": "the Materials Project"}, {"formula": "VF2", "space_group": "P4_2/mnm", "share_of_atoms": 0.375, "formation_energy_eV_per_atom": -2.998, "structure_is_from": "the Materials Project"}], "energy_above_that_mixture_meV_per_atom": 2}, "measured": ["Measured at an unlisted temperature: a = 8.121 Å (Schmidt et al., Zeitschrift für anorganische und allgemeine Chemie 627, 2344, 2001; COD 1532182). The relaxed volume is 1.5% larger. In the measured cell, the relaxed fractional coordinates put every atom within 0.01 Å of its measured place.", "Measured: volume 16.74 Å³/atom (diffraction)."], "notes_on_the_results": {"notes": ["Through its 6 F, Zr shares corners with 6 V. Through its 6 F, V shares corners with 6 Zr.", "The relaxed crystal is itself among the listed phases, one from the Materials Project, and the Materials Project or the COD lists a sample in its space group.", "Occupations of the d shells' natural orbitals, out of 1 for each spin, with U = 1 eV on V: V, majority 0.98 × 3, 0.10 × 2 and minority 0.09 × 2, 0.03 × 3."]}, "run_times": {"relaxation_and_ground_state": ["r²SCAN+U single point, 7 runs (spin-polarised): from 4 s (8 atoms, 4×4×4 k-mesh, light settings) to 19 s (16 atoms, 216 k-points) on 4 vCPUs, summing to 61 s.", "r²SCAN+U relaxation (8 atoms, 4×4×4 k-mesh, spin-polarised, 5 steps): 6 s on 4 vCPUs (AMD EPYC 9R45).", "r²SCAN+U single point (8 atoms, 4×4×4 k-mesh, light settings): 3 s on 4 vCPUs (Intel Xeon 6975P-C).", "r²SCAN+U single point with band energies (16 atoms, 216 k-points, bands at 65 k-points, spin-polarised): 14 s on 16 vCPUs (Intel Xeon).", "r²SCAN+U single point with band energies (16 atoms, 216 k-points, bands at 45 k-points, spin-polarised): 35 s on 4 vCPUs (Intel Xeon 6975P-C).", "Together these used 11 vCPU-minutes."]}}